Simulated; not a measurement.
{"formula": "Sc3Ru3Sn2Si", "space_group": "P-62m", "property": "relaxed structure and formation energy", "method": {"name": "r²SCAN", "program": "dft", "known_error": "On alloys and other crystals with few anions or none in our tests, it missed measured formation enthalpies by 0.05 eV per atom and volumes by 1.5% on average. Its competing phases and elements may have used any of our builds. Put on one zero, their energies agreed within 0.13 meV per atom in nine of ten, but about one magnetic run in fifty ended in another state."}, "notes": ["A learned potential took the relaxation's first steps, and DFT finished it. No distortion of lower symmetry was looked for, except any that an order of spins or orbitals brings, so the crystal may be unstable against one.", "The values with spin–orbit coupling rest on a further run, with no atom moved. All the others leave it out.", "The hull is built from a list of measured and predicted phases of these elements, in the same method. Most of those were relaxed by a learned potential and then loosely by DFT, which in a few left the potential's cell as it was.", "In our tests the cohesive energies of 22 transition metals missed by 0.4 eV per atom on average, and a compound carries its elements' errors in proportion.", "The states at the Fermi level are averaged over about 0.1 eV.", "Our list of phases has no other structure of this formula, so none was compared.", "r²SCAN puts grey tin, the reference for Sn, about 0.1 eV per atom too far below white tin, the metal (against the real difference in Mehl et al., arXiv:2010.07168). So a metal's formation energy can be about 0.1 eV too high for each Sn atom, as our fit to measured intermetallics also finds, with a wide scatter. That changes its energy above the hull only where elemental Sn is a competing phase."], "values": {"formation_energy_eV_per_atom": -0.761, "energy_above_hull_meV_per_atom": 0, "cohesive_energy_eV_per_atom": 5.45, "band_gap_eV": 0.0, "states_at_fermi_level_per_eV_per_atom": 0.28, "unenhanced_sommerfeld_coefficient_mJ_per_K2_per_mol_of_atoms": 0.67, "density_g_per_cm3": 7.42, "volume_Å3_per_atom": 17.49, "magnetic_order": "none", "formation_energy_with_spin_orbit_eV_per_atom": -0.76, "band_gap_with_spin_orbit_eV": 0.0, "states_at_fermi_level_with_spin_orbit_per_eV_per_atom": 0.29, "dimensions_of_bonding": 3, "is_polar": false, "nearest_neighbours_Å": {"Ru–Si": 2.43, "Sc–Si": 2.72, "Ru–Sn": 2.85}, "neighbours": {"Sc": "1 Si at 2.72 Å, 4 Sn at 2.86 Å, 6 Ru (4 at 2.94 and 2 at 3.32 Å) and 2 Sc at 3.45 Å", "Ru": "2 Si at 2.43 Å (91° apart), 2 Sn at 2.85 Å, 6 Sc (4 at 2.94 and 2 at 3.32 Å) and 2 Ru at 2.96 Å", "Sn": "3 Ru at 2.85 Å and 6 Sc at 2.86 Å", "Si": "6 Ru at 2.43 Å and 3 Sc at 2.72 Å"}, "shortest_distances_of_other_pairs_Å": {"Sn–Sn": 3.45, "Si–Si": 3.45}, "lowest_mixture_of_other_formulas": [{"formula": "ScRuSn", "space_group": "I4/mmm", "share_of_atoms": 0.667, "formation_energy_eV_per_atom": -0.657, "structure_is_from": "OQMD"}, {"formula": "ScRuSi", "space_group": "P-62m", "share_of_atoms": 0.333, "formation_energy_eV_per_atom": -0.969, "structure_is_from": "the Materials Project"}], "energy_above_that_mixture_meV_per_atom": 0}, "structure": {"cell": {"a": 7.264, "c": 3.446}, "sites": [["Sc", "3f", 0.3739, 0, 0], ["Ru", "3g", 0.7649, 0, 0.5], ["Sn", "2d", "1/3", "2/3", 0.5], ["Si", "1a", 0, 0, 0]], "relaxed_in": "r²SCAN", "before_relaxation": {"source": "a guess, made by putting other elements into another crystal's structure, and relaxing or resizing it with learned potentials", "space_group": "P-62m", "cell": {"a": 7.28, "c": 3.411}, "sites": [["Sc", "3f", 0.3715, 0, 0], ["Ru", "3g", 0.7628, 0, 0.5], ["Sn", "2d", "1/3", "2/3", 0.5], ["Si", "1a", 0, 0, 0]]}}, "notes_on_the_results": {"notes": ["The formation energy is relative to hcp Sc (ferromagnetic in r²SCAN, unlike the real metal; the moments lower that metal by about 40 meV per Sc atom), hcp Ru, grey Sn and diamond Si.", "The relaxed crystal is itself among the listed phases, one built by analogy with a form of Sc₃Ru₃Ge₂Si.", "No lower state came from starting with parallel spins."]}, "run_times": {"relaxation_and_ground_state": ["The learned potential PET-MAD, first guess at the structure, which DFT may not use (9 atoms): 11 s on 4 vCPUs (AMD EPYC).", "r²SCAN single point, 5 runs (9 atoms): from 10 s (250 k-points, light settings) to 22 s (250 k-points, spin-polarised, light settings) on 4 vCPUs (AMD EPYC), summing to 83 s.", "r²SCAN relaxation (9 atoms, 275 k-points, 6 steps): 21 s on 4 vCPUs (AMD EPYC).", "r²SCAN relaxation (9 atoms, 686 k-points, 4 steps): 11 s on 16 vCPUs (AMD EPYC).", "r²SCAN single point with band energies (9 atoms, 432 k-points, bands at 140 k-points): 11 s on 16 vCPUs (AMD EPYC).", "r²SCAN single point with density of states (9 atoms, 144 k-points, 1,152-point k-mesh for the density of states): 18 s on 4 vCPUs (AMD EPYC).", "r²SCAN+SOC single point with density of states (9 atoms, 144 k-points, 1,152-point k-mesh for the density of states): 23 s on 16 vCPUs (AMD EPYC).", "Together these used 21 vCPU-minutes."]}}